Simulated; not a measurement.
{"formula": "Sc6CuSe2", "space_group": "P-62m", "property": "plasma frequency and Fermi velocity", "method": {"name": "r²SCAN", "program": "The DFT code and BoltzTraP2 26.3.1", "known_error": "In our tests on 28 metals, its plasma frequencies missed the measured ones by 13% in the median and were mostly too high, most of all in the magnets Fe and FeSn, at 1.7 and 2.6 times the measured."}, "notes": ["BoltzTraP2 interpolated the bands from 120 irreducible k-points. The sums over the Fermi surface are at 300 K, without spin–orbit coupling. The plasma frequency is Drude's, unscreened. All electrons are taken to have one mean free path λ, which isn't calculated. Correlations that make electrons heavier are left out.", "These are the figures of the magnetic order that is given, and can change much with that order."], "caution": "The crystal's structure or ground state is in some doubt; see the notes after the results.", "structure": {"cell": {"a": 7.483, "c": 3.686}, "sites": [["Sc", "3f", 0.4006, 0, 0], ["Sc", "3g", 0.7472, 0, 0.5], ["Cu", "1a", 0, 0, 0], ["Se", "2d", "1/3", "2/3", 0.5]], "relaxed_in": "r²SCAN", "starting_structure": "a calculated one from the Open Quantum Materials Database"}, "values": {"plasma_frequency_eV": 2.41, "rms_fermi_velocity_1e5_m_per_s": 2.19, "resistivity_times_mean_free_path_1e-16_ohm_m2": 20.9, "lowest_plasma_frequency_eV": 1.34, "highest_plasma_frequency_eV": 3.73, "resistivity_times_mean_free_path_along_best_axis_1e-16_ohm_m2": 9.33, "resistivity_times_mean_free_path_along_worst_axis_1e-16_ohm_m2": 55.1, "spin_polarisation_of_current_percent": 22}, "ground_state": {"method": "r²SCAN", "program": "dft", "energy_above_hull_meV_per_atom": 82, "magnetic_order": "ferromagnetic", "kind_of_order_is_decided_in_this_method": false}, "notes_on_the_results": {"notes": ["The plasma frequency is 1.34 eV in the ab plane and 3.73 along c, with a root mean square of 2.41.", "The resistivity times λ is 55.1 × 10⁻¹⁶ Ω m² in the ab plane and 9.33 along c, with a harmonic mean of 20.9.", "The mean plasma frequency is 1.88 eV for the majority spin and 1.50 eV for the minority spin, which add in squares. In these sums the two spins have 0.43 and 0.49 states per eV and atom, with root-mean-square velocities of 2.50 and 1.88 × 10⁵ m/s. With one relaxation time, the current's spin polarisation is 22%, in favour of the majority spin.", "The remaining notes are on the crystal's structure and ground state.", "The magnetic order is undecided, since the lowest states are too close to rank with confidence. DFT often gives a metal weak moments that the real one lacks, so this one's may not be real."]}, "run_times": {"this_property": ["r²SCAN single point with band energies, 3 runs (9 atoms, 686 k-points, spin-polarised): from 33 s (bands at 56 k-points) to 45 s (bands at 320 k-points) on 16 vCPUs (AMD EPYC), summing to 1.9 min.", "BoltzTraP2, band interpolation and Boltzmann transport, 2 runs (9 atoms, 14 bands): 6 s (56 irreducible k-points) and 6 s (120 irreducible k-points) on 4 vCPUs (Intel Xeon).", "Together these used 31 vCPU-minutes."]}}